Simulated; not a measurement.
{"formula": "Na3AlF6", "space_group": "P2_1/c", "property": "lattice thermal conductivity", "of": {"temperature_K": 300}, "method": {"name": "the phonons' Boltzmann equation with three-phonon, four-phonon and isotope scattering, and wave-like tunnelling between branches, on forces from r²SCAN", "program": "The DFT code, phono3py 4.13 and FourPhonon 1.3, with our own scripts for the force constants", "known_error": "In our test of r²SCAN near 300 K on 7 crystals with such strongly damped phonons, it was typically a factor of 1.4 from the measured value, and mostly too low."}, "notes": ["The conductivity is a mean over directions, for the perfect lattice as it is at 0 K, whether or not that survives to this temperature.", "The force constants were fitted to the forces in 70 randomly displaced supercells, with Born charges found by perturbation theory with r²SCAN.", "The strongest bonds set the cubic forces' share, which says little of a loosely held atom.", "The carriers' medians are weighted by the heat that each mode carries, and that of the free path needn't be the product of the other two. These medians follow whichever modes still carry the heat, so more scattering can raise them.", "Branches are counted from the lowest at each wavevector.", "The phonons' mesh has 315 wavevectors, and a listed mode's share of the heat is that of all its equivalent wavevectors together. The modes nearest Γ also stand for the longer waves that the mesh misses, so their shares, and those of the lowest frequencies, depend on the mesh. The four-phonon rates are sampled at random, so the lifetime and share of a mode that is scattered mostly that way can be far off.", "Tunnelling between branches is in the conductivity, and is left out of the shares of the heat and of the medians.", "An element's sites are numbered in the order in which the structure lists them.", "Wavevectors q are in the reciprocal axes of the conventional cell.", "The remaining notes are on the crystal's structure and ground state.", "The gap of a halide in r²SCAN is typically 25 to 35% too narrow, by our tests."], "caution": "Some of these results are doubtful; see the notes after them.", "structure": {"cell": {"a": 5.354, "b": 5.586, "c": 9.36, "beta": 124.57}, "sites": [["Na", "2a", 0, 0, 0], ["Na", "4e", 0.2287, 0.0583, 0.7465], ["Al", "2d", 0.5, 0, 0.5], ["F", "4e", 0.1767, 0.1748, 0.4513], ["F", "4e", 0.2687, 0.7307, 0.4333], ["F", "4e", 0.3896, 0.0479, 0.2799]], "relaxed_in": "r²SCAN", "starting_structure": "a measured one from the Crystallography Open Database"}, "values": {"conductivity_W_per_m_K": 1.5, "conductivity_by_axis_W_per_m_K": {"a": 1.4, "b": 1.6, "c": 1.5}, "principal_conductivities_W_per_m_K": [1.4, 1.6, 1.6], "isotopically_pure_conductivity_W_per_m_K": 1.5, "conductivity_in_100_nm_grains_W_per_m_K": 1.4, "conductivity_by_axis_within_one_100_nm_grain_W_per_m_K": {"a": 1.3, "b": 1.4, "c": 1.3}, "frequency_below_which_heat_is_carried_in_100_nm_grains_cm-1": {"50%": 58, "90%": 270}, "percent_of_heat_by_the_lowest_three_branches_in_100_nm_grains": 63, "lattice_thermal_diffusivity_mm2_per_s": 0.51, "isochoric_heat_capacity_MJ_per_m3_K": 3.0, "heat_carriers": {"median_free_path_nm": 11, "median_speed_km_per_s": 2.9, "median_lifetime_ps": 2.9, "percent_of_heat_capacity_that_carries_half_the_heat": 0.4}, "frequency_below_which_heat_is_carried_cm-1": {"50%": 51, "90%": 248}, "percent_of_heat_by_frequency_cm-1": {"0 to 50": 46, "50 to 100": 26, "100 to 150": 10, "150 to 200": 4, "200 to 250": 4, "250 to 300": 3, "300 to 350": 1, "350 to 400": 1, "400 to 450": 2, "over 450": 4}, "percent_of_heat_by_branch": {"1": 25, "2": 22, "3": 21, "4": 1, "5": 2, "6": 1, "7 to 60": 28}, "modes_that_carry_the_most_heat": [{"branch": 3, "at": "q = (0, 1/7, 0)", "equivalent_wavevectors": 2, "frequency_cm-1": 51, "speed_km_per_s": 5.7, "lifetime_ps": 4.9, "percent_of_heat": 3.9}, {"branch": 3, "at": "q = (1/9, 0, −1/5)", "equivalent_wavevectors": 2, "frequency_cm-1": 43, "speed_km_per_s": 5.3, "lifetime_ps": 6.7, "percent_of_heat": 3.8}, {"branch": 3, "at": "q = (1/9, 0, 0)", "equivalent_wavevectors": 2, "frequency_cm-1": 47, "speed_km_per_s": 5.4, "lifetime_ps": 6.0, "percent_of_heat": 3.8}, {"branch": 1, "at": "q = (0, 1/7, 0)", "equivalent_wavevectors": 2, "frequency_cm-1": 28, "speed_km_per_s": 3.1, "lifetime_ps": 13, "percent_of_heat": 3.1}, {"branch": 1, "at": "q = (0, 0, 1/5)", "equivalent_wavevectors": 2, "frequency_cm-1": 25, "speed_km_per_s": 3.0, "lifetime_ps": 14, "percent_of_heat": 2.7}, {"branch": 3, "at": "q = (0, 0, 1/5)", "equivalent_wavevectors": 2, "frequency_cm-1": 50, "speed_km_per_s": 5.5, "lifetime_ps": 4.0, "percent_of_heat": 2.7}, {"branch": 3, "at": "q = (1/9, 1/7, 0)", "equivalent_wavevectors": 4, "frequency_cm-1": 66, "speed_km_per_s": 4.8, "lifetime_ps": 2.8, "percent_of_heat": 2.4}, {"branch": 1, "at": "q = (1/9, 0, −1/5)", "equivalent_wavevectors": 2, "frequency_cm-1": 23, "speed_km_per_s": 3.2, "lifetime_ps": 12, "percent_of_heat": 2.4}], "heat_capacity_weighted_anharmonic_linewidth_percent_of_frequency": 7.3, "that_linewidth_without_four_phonon_scattering_percent": 4.8, "cubic_forces_at_classical_thermal_displacements_percent_of_harmonic": 19, "four_phonon_percent_of_heat_carrying_phonons_scattering": 24, "tunnelling_percent_of_conductivity": 38}, "ground_state": {"method": "r²SCAN", "program": "dft", "energy_above_hull_meV_per_atom": 0, "magnetic_order": "none"}, "notes_on_the_results": {"notes": ["The direction of the lowest principal value lies 20° from a.", "The conductivity would be 27% higher without four-phonon scattering, and unchanged in the relaxation-time approximation.", "Our own correction for the longest sound waves, which phono3py's mesh samples poorly, gives 12% of the conductivity.", "The grains' walls are taken to scatter every phonon. The conductivity in grains includes 0.58 W/(m K) of tunnelling, which was calculated again with the walls' scattering added to the modes' widths. The values by axis within one grain include tunnelling.", "Tunnelling isn't calculated again for the mean values without four-phonon scattering and with one isotope of each element, but is held at 0.58 W/(m K).", "By the fitted force constants, the lowest optical mode at Γ is 88 cm⁻¹, with 59% of its kinetic energy on F (30% on F1 and 20% on F2), 27% on Na (23% on Na2) and 14% on Al; and the lowest mode of the waves that double the cell, at q = (1/2, 0, 0), is 56 cm⁻¹, with 72% of its kinetic energy on F (28% on F3 and 24% on F1) and 28% on Na (17% on Na2 and 11% on Na1). A mode can be low because its atoms are heavy, so these shares needn't show which atom is held most loosely.", "At 300 K its phonons are strongly damped. Heat then also shifts their frequencies, which is left out, and can change the value by a third or more.", "A separate calculation of its harmonic spectrum, by frozen waves, found no imaginary mode at its own wavevectors.", "The remaining notes are on the crystal's structure and ground state.", "Only estimates put some other structures of this formula higher, so one may still be lower. They rest partly on a stored DFT result in the DFT code's r²SCAN, and partly on structures that a learned potential relaxed, and DFT didn't."]}, "run_times": {"this_property": ["Drawing of randomly displaced supercells: 2 s on 4 vCPUs (AMD EPYC).", "r²SCAN single point, 68 runs: from 4 s (80 atoms, 4 k-points) to 21 s (100 atoms, 6 k-points) on 16 vCPUs (AMD EPYC), summing to 12 min.", "r²SCAN single point, 6 runs (60 atoms, 6 k-points): 18 to 23 s each on 4 vCPUs (AMD EPYC), summing to 2.0 min.", "r²SCAN DFPT permittivity and Born charges with their ground state (20 atoms, 36 k-points, further k-points of its own for the field's response): 13 s on 16 vCPUs (AMD EPYC).", "phono3py and FourPhonon, phonon Boltzmann transport with three-phonon scattering and randomly sampled four-phonon processes, after a fit of force constants to given forces (20 atoms, 315 three-phonon q-points): 5.7 min on 16 vCPUs (AMD EPYC).", "Together these used 5.0 vCPU-hours."]}}